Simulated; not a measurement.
{"material": "amorphous Si₇₂Mg₂₈ oxynitride with 40% N", "nominal_atomic_percent": {"Mg": 11.51, "N": 23.56, "O": 35.34, "Si": 29.59}, "how_its_cells_were_made": "The learned potential PET-MAD-S 1.6 cooled 6 melts of about 102 atoms (starting temperature 3700 to 4200 K) at 82 to 92 K/ps, with its pressure corrected to DFT's, to 45% of their starting temperature, and then to 300 K in a few ps. VASP, in r²SCAN+rVV10 without spin, then relaxed each glass's atoms and volume at 0 K. Springs kept the hot anions from pairing. So fast a quench leaves more disorder than a real glass has, and the composition may really crystallise or unmix.", "cell": "Number 2 of 6. One cell's values scatter about the glass's.", "atoms_in_the_cell": {"Mg": 12, "N": 24, "O": 36, "Si": 30}, "structure": {"method": "A learned potential's quench, last relaxed in r²SCAN+rVV10 by our DFT code.", "cubic_cell_side_angstrom": 10.618, "positions_angstrom": {"Mg": [[6.68, 0.58, 7.15], [10.12, 0.85, 4.18], [8.41, 7.21, 10.15], [5.92, 6.59, 8.05], [4.6, 1.99, 1.77], [1.3, 9.08, 4.79], [5.84, 5.08, 3.02], [8.83, 9.22, 2.44], [2.75, 1.13, 4.99], [10.6, 1.96, 10.44], [3.81, 6.96, 4.29], [6.19, 9.46, 1.31]], "N": [[2.81, 8.92, 6.19], [3.75, 5.25, 3.04], [6.36, 4.86, 7.13], [6.42, 6.32, 4.58], [9.03, 5.32, 2.99], [9.84, 8.12, 3.96], [7.88, 5.33, 0.48], [4.01, 3.54, 8.33], [10.39, 7.73, 6.64], [3.32, 0.44, 1.45], [1.27, 9.25, 1.37], [4.06, 2.42, 3.79], [9.87, 10.24, 5.75], [10.26, 2.88, 3.89], [2.22, 10.26, 9.52], [5.44, 9.66, 7.49], [6.41, 1.04, 1.23], [1.48, 0.22, 3.81], [6.68, 2.75, 9.14], [8.45, 1.59, 7.22], [5.32, 1.95, 6.28], [6.95, 10.61, 9.39], [4.82, 9.21, 10.39], [2.73, 1.29, 7.07]], "O": [[9.91, 6.12, 8.74], [9.1, 9.83, 8.35], [4.31, 7.25, 7.2], [8.49, 4.53, 5.52], [1.38, 4.62, 9.25], [7.97, 3.06, 2.22], [1.94, 2.26, 9.57], [5.66, 3.8, 1.33], [4.57, 1.24, 9.89], [8.74, 0.53, 2.74], [8.31, 9.12, 0.46], [5.64, 5.21, 9.52], [6.85, 7.86, 9.09], [5.14, 8.56, 4.93], [2.28, 3.86, 5.06], [0.21, 5.5, 4.55], [8.72, 1.52, 10.01], [7.74, 8.49, 5.62], [6.61, 1.43, 3.88], [0.73, 1.44, 1.63], [9.56, 3.54, 8.86], [2.76, 6.91, 1.02], [2.32, 7.89, 3.47], [0.15, 8.22, 9.64], [5.28, 6.2, 1.18], [0.43, 6.73, 2.01], [10.28, 10.56, 10.43], [1.8, 7.04, 8.22], [6.94, 8.61, 2.99], [1.91, 3.54, 2.49], [0.3, 0.99, 8.03], [6.19, 3.86, 4.54], [0.49, 4.53, 6.89], [3.31, 4.42, 0.27], [2.43, 6.24, 5.81], [10.21, 3.64, 1.16]], "Si": [[8.33, 2.42, 8.65], [9.4, 8.6, 5.59], [8.65, 10.35, 9.88], [4.49, 8.85, 6.45], [0.45, 2.87, 2.41], [1.82, 0.17, 2.17], [6.88, 4.99, 5.55], [0.89, 9.51, 10.34], [2.67, 7.43, 6.95], [1.86, 0.95, 8.45], [3.7, 5.63, 1.35], [1.36, 5.04, 5.66], [7.48, 1.51, 2.46], [4.04, 2.21, 7.27], [3.07, 3.8, 3.6], [9.49, 4.29, 4.29], [5.92, 9.25, 9.08], [0.19, 7.44, 8.19], [2.72, 3.74, 9.53], [10.61, 4.68, 8.43], [9.6, 0.34, 7.25], [10.13, 6.6, 3.34], [1.74, 7.74, 1.98], [6.67, 7.98, 4.48], [5.74, 3.99, 8.4], [6.22, 5.02, 0.43], [5.53, 2.37, 4.66], [6.22, 1.32, 10.16], [3.71, 10.48, 10.52], [8.74, 4.37, 1.59]]}}, "density": {"method": "The volume that VASP's r²SCAN+rVV10 gave after the learned potential's quench.", "known_error": "It was 4% from the measured density (root mean square) in 45 oxide glasses and dense films.", "g_per_cm3": 2.84}, "thermal_conductivity": {"method": "Calculated by the harmonic theory of Allen and Feldman, in r²SCAN+rVV10 without spin, by our plane-wave PAW DFT code. That relaxed the cell's atoms again at its volume, to 0.003 eV/Å, and found its force constants by perturbation theory, at 500 eV and Γ. They were interpolated to 4×4×4 wavevectors, with the long-ranged forces of the Born charges. A mode's diffusivity sums its couplings to the others by the heat flux, and we gave that sum's delta function a Gaussian's standard deviation of 1.5 meV, which is four spacings of the lower half of the modes. The modes have Bose–Einstein statistics, and the structure is frozen at every temperature. Anharmonicity, the long free paths of sound waves, any electrons' heat and a film's interfaces are left out.", "known_error": "It usually reads low, and it failed its check on films. For about 55 bulk oxide glasses at room temperature, it gave a median 0.8 of the measured value, and 0.65 to 1.1 for eight in ten. About a quarter of those were measured as diffusivities, which we multiplied by our own heat capacities. For 19 oxide and nitride films the median was 0.8 too, but that range was 0.5 to 1.6, and it predicted the changes between one laboratory's films no better than assuming none. In–Zn and In–Ga–Zn oxides read 0.45 to 0.75, and no oxide of Hf or Zr could be checked. Other temperatures are nearly unchecked, and the cold values can be much lower still, as Si₃N₄'s was at 100 K.", "at_300_k_w_per_m_k": 1.19, "along_x_y_and_z_at_300_k_w_per_m_k": [1.36, 1.12, 1.09], "by_temperature_w_per_m_k": {"100 K": 0.51, "150 K": 0.768, "200 K": 0.953, "250 K": 1.09, "300 K": 1.19, "400 K": 1.32, "500 K": 1.4, "600 K": 1.45}}, "dielectric_response": {"method": "Perturbation theory in r²SCAN+rVV10 by our DFT code, on a shifted 2×2×2 mesh, with the ions' part from the harmonic modes at Γ. One soft mode can dominate that part in a cell.", "known_error": "These weren't themselves checked against measurements. In 356 oxide cells both constants were a median 2% above those of a method in VASP, whose static constant erred by about 25% against measured oxides. That one was 1.6 to 1.8 times too high for five of nine films with much La or Zr, and only 0.4 to 0.6 of the four highest measured constants, those of Nb₂O₅, SrTa₂O₆, LaLuO₃ and a bismuth borate.", "electronic_dielectric_constant": 3.11, "static_dielectric_constant": 7.86, "mean_born_charges_e": {"Mg": 2.06, "N": -2.16, "O": -1.89, "Si": 3.17}}, "run_times": ["r²SCAN+rVV10 relaxation, perturbation theory with a field and Allen–Feldman sums in our DFT code (102 atoms): 325 s on 16 vCPUs (AMD EPYC)."]}